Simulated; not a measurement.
{"material": "amorphous Ti₀.₆Hf₀.₄O₁.₇₁N₀.₁₉ on Si", "family": "amorphous insulators on silicon, germanium and other cubic channels", "design": {"channel": "Si", "host": "Ti", "guest": "Hf", "share": 0.4, "nitrogen": 0.1}, "what": "one periodic stack of amorphous Ti₀.₆Hf₀.₄O₁.₇₁N₀.₁₉ and Si(001), with two interfaces", "formula": "Hf16Ti24N10O81Si88", "method": "A stack is periodic, with two abrupt interfaces on Si(001), and has no native oxide, interlayer, hydrogen or fixed charge. The insulator has just enough extra anions to take the electrons of the faces' cut bonds. The insulator was melted and quenched between the faces by the learned potential PET-MAD, with every mass set to 25 u, under restraints that keep the channel whole, its back bonds free of anions, the anions apart and the film unpolarised. Then r²SCAN relaxed it for up to about eight steps at one k-point, with the channel's inner planes held, and lined up the two sides by the potentials at their atoms. The insulator's edges are medians over 6 cells of the glass alone, which PET-MAD quenched and r²SCAN relaxed. They are from PBE0 with 1/ε∞ of exact exchange, in one snapshot of PET-MAD's zero-point and 300 K vibrations. The channel's edges are HSE06's at r²SCAN's lattice, with the valence edge raised as spin–orbit coupling raises r²SCAN's. The code is our DFT code, but for the channel's lattice and spin–orbit shift and the glass's ε∞, which are VASP's.", "check_against_measurements": {"summary": "This method failed its check, against internal photoemission from one group on 12 channels and photoemission from seven groups on silicon. Between channels, a change in the insulator's conduction edge over the channel's valence edge was 0.68 eV off (root mean square), where 0.5 was allowed and predicting no change gives 0.70. A change of insulator was 0.69 eV off for electrons, against 0.64, and 0.87 for holes, against 0.92. Without silica, both were about twice as far off as predicting no change. Against internal photoemission, the conduction edges of insulators other than silica lay 0.5 eV too low on silicon, on average, and 0.5 eV too high on germanium. Barriers for holes were 0.7 eV too high on average, and Al₂O₃'s and HfO₂'s on silicon 0.9 to 2.3 eV too high. Nine of the alloy channels weren't compared, SiGe among them. The channel's gap, which the barrier for electrons subtracts, is unchecked, as are the density, the permittivity and the bonds.", "properties": {}}, "caveats": ["The potential feels no long-range field, and it sets where the ions near the interface end up, and so the interface's dipole. Melting eight pairs again in r²SCAN moved their mean barriers by up to 0.7 eV, and the standard errors leave that out.", "A stack has a gap if r²SCAN gives it over 0.3 eV at its one k-point. The others are averaged in, and the mean is unsound if they are the majority.", "By our own rule, a cell is partly crystallised if its cations' strongest Bragg peak is over half a perfect crystal's. Glassy ones have 0.15 to 0.4 of it, and some lie between.", "The hybrid's gaps of these glasses can miss those of real films by about 2 eV either way. Silica's is 9.9 eV against a measured 8.9 (Afanas'ev and Stesmans, 2000)."], "against_photoemission": "This very pair wasn't compared. In the check's TiO₂ on Si, the barrier for holes is 1.13 eV above one group's measured value. Nitrogen moves the valence edge, and this design may miss by another amount.", "this_stack": {"electron_barrier_ev": null, "hole_barrier_ev": null, "r2scan_gap_at_one_k_point_ev": 0.226}, "mean_of_all_stacks": {"electron_barrier_ev": null, "hole_barrier_ev": null, "percent_with_a_gap": 20.0}, "partly_crystallised": false, "strongest_bragg_peak_of_the_cations": 0.31, "mean_atom_of_the_channel_faces": {"bonds_to_insulator_anions": 1.938, "bonds_to_insulator_cations": 0.062, "bonds_along_the_face": 0.0, "share_with_under_four_bonds": 0.062}, "largest_force_left_ev_angstrom": 0.07, "quench_ps": 14.1, "structure_from_learned_potential": {"lattice_angstrom": [[10.88, 0.0, 0.0], [0.0, 10.88, 0.0], [0.0, 0.0, 31.63]], "sites_fractional": [["Si", 0.0297, 0.0302, 0.4328], ["Si", 0.2453, 0.2231, 0.4269], ["Si", 0.967, 0.464, 0.4292], ["Si", 0.2842, 0.7579, 0.4297], ["Si", 0.4722, 0.9775, 0.4287], ["Si", 0.7542, 0.2577, 0.4242], ["Si", 0.5309, 0.5074, 0.436], ["Si", 0.7247, 0.7308, 0.4374], ["Si", 0.1266, 0.3709, 0.389], ["Si", 0.372, 0.1135, 0.3817], ["Si", 0.1274, 0.8698, 0.3919], ["Si", 0.3852, 0.6126, 0.3889], ["Si", 0.625, 0.3785, 0.3842], ["Si", 0.8788, 0.1188, 0.3872], ["Si", 0.6264, 0.8712, 0.3902], ["Si", 0.8671, 0.6233, 0.3908], ["Si", 1.0, 0.2496, 0.3442], ["Si", 0.2422, 0.9907, 0.3426], ["Si", 0.9985, 0.7479, 0.3474], ["Si", 0.2497, 0.4988, 0.3455], ["Si", 0.4984, 0.2486, 0.3435], ["Si", 0.7489, 0.9961, 0.3454], ["Si", 0.5019, 0.7476, 0.3452], ["Si", 0.751, 0.5036, 0.3431], ["Si", 0.125, 0.125, 0.301], ["Si", 0.375, 0.375, 0.301], ["Si", 0.125, 0.625, 0.301], ["Si", 0.375, 0.875, 0.301], ["Si", 0.625, 0.125, 0.301], ["Si", 0.875, 0.375, 0.301], ["Si", 0.625, 0.625, 0.301], ["Si", 0.875, 0.875, 0.301], ["Si", 0.0, 0.0, 0.258], ["Si", 0.25, 0.25, 0.258], ["Si", 0.0, 0.5, 0.258], ["Si", 0.25, 0.75, 0.258], ["Si", 0.5, 0.0, 0.258], ["Si", 0.75, 0.25, 0.258], ["Si", 0.5, 0.5, 0.258], ["Si", 0.75, 0.75, 0.258], ["Si", 0.125, 0.375, 0.215], ["Si", 0.375, 0.125, 0.215], ["Si", 0.125, 0.875, 0.215], ["Si", 0.375, 0.625, 0.215], ["Si", 0.625, 0.375, 0.215], ["Si", 0.875, 0.125, 0.215], ["Si", 0.625, 0.875, 0.215], ["Si", 0.875, 0.625, 0.215], ["Si", 0.0, 0.25, 0.172], ["Si", 0.25, 0.0, 0.172], ["Si", 0.0, 0.75, 0.172], ["Si", 0.25, 0.5, 0.172], ["Si", 0.5, 0.25, 0.172], ["Si", 0.75, 0.0, 0.172], ["Si", 0.5, 0.75, 0.172], ["Si", 0.75, 0.5, 0.172], ["Si", 0.125, 0.125, 0.129], ["Si", 0.375, 0.375, 0.129], ["Si", 0.125, 0.625, 0.129], ["Si", 0.375, 0.875, 0.129], ["Si", 0.625, 0.125, 0.129], ["Si", 0.875, 0.375, 0.129], ["Si", 0.625, 0.625, 0.129], ["Si", 0.875, 0.875, 0.129], ["Si", 0.9992, 0.0003, 0.0858], ["Si", 0.2472, 0.2526, 0.0839], ["Si", 0.9968, 0.5038, 0.0838], ["Si", 0.2543, 0.7442, 0.0876], ["Si", 0.5019, 0.0008, 0.0848], ["Si", 0.7487, 0.2503, 0.0886], ["Si", 0.4976, 0.5006, 0.085], ["Si", 0.7498, 0.7513, 0.0833], ["Si", 0.1246, 0.3808, 0.0401], ["Si", 0.3668, 0.1197, 0.0407], ["Si", 0.1253, 0.8645, 0.0471], ["Si", 0.3743, 0.6246, 0.0412], ["Si", 0.6239, 0.3699, 0.0444], ["Si", 0.871, 0.1316, 0.0455], ["Si", 0.6283, 0.881, 0.0397], ["Si", 0.8725, 0.6286, 0.0375], ["Si", 0.972, 0.275, 0.0013], ["Si", 0.2629, 0.9627, 0.0022], ["Si", 0.0304, 0.7343, 0.9966], ["Si", 0.2268, 0.5267, 0.9961], ["Si", 0.5327, 0.2086, 0.0072], ["Si", 0.7382, 0.0307, 0.9977], ["Si", 0.4803, 0.7726, 0.9992], ["Si", 0.7605, 0.4726, 0.9992], ["N", 0.9996, 0.4962, 0.481], ["O", 0.7722, 0.2671, 0.8982], ["O", 0.3424, 0.2624, 0.4636], ["Ti", 0.6665, 0.6371, 0.7309], ["O", 0.749, 0.1665, 0.7078], ["O", 0.0188, 0.7546, 0.5428], ["O", 0.3324, 0.5536, 0.6459], ["O", 0.0524, 0.1984, 0.6125], ["Ti", 0.0104, 0.0303, 0.9496], ["O", 0.9311, 0.7414, 0.6223], ["O", 0.6648, 0.4993, 0.8666], ["O", 0.6089, 0.0098, 0.6757], ["Hf", 0.4343, 0.7282, 0.8408], ["O", 0.9981, 0.0032, 0.8935], ["Ti", 0.5339, 0.1952, 0.789], ["O", 0.1348, 0.1336, 0.4447], ["O", 0.2816, 0.3118, 0.5832], ["O", 0.2991, 0.464, 0.9557], ["O", 0.866, 0.3461, 0.4465], ["O", 0.7859, 0.681, 0.7757], ["O", 0.0773, 0.2702, 0.8305], ["O", 0.3712, 0.8522, 0.6981], ["O", 0.3798, 0.8671, 0.4426], ["O", 0.2464, 0.9424, 0.7591], ["O", 0.1295, 0.928, 0.6946], ["Ti", 0.5838, 0.1712, 0.686], ["N", 0.8255, 0.0057, 0.9534], ["Ti", 0.9907, 0.8473, 0.6621], ["O", 0.326, 0.3562, 0.8729], ["O", 0.0808, 0.0024, 0.8044], ["O", 0.9171, 0.036, 0.7465], ["Hf", 0.2912, 0.9399, 0.6416], ["O", 0.6253, 0.3559, 0.689], ["O", 0.2153, 0.1056, 0.8579], ["O", 0.6216, 0.6222, 0.4462], ["O", 0.9949, 0.5746, 0.796], ["O", 0.7427, 0.4279, 0.5313], ["O", 0.6721, 0.4992, 0.9582], ["Ti", 0.7956, 0.367, 0.7046], ["Hf", 0.375, 0.4936, 0.7626], ["O", 0.8923, 0.3023, 0.7534], ["Hf", 0.6071, 0.9421, 0.832], ["N", 0.7712, 0.7948, 0.4823], ["O", 0.8973, 0.9988, 0.6579], ["Hf", 0.1048, 0.6869, 0.8342], ["O", 0.6847, 0.2773, 0.798], ["O", 0.0128, 0.1957, 0.9598], ["O", 0.1661, 0.5634, 0.8758], ["Ti", 0.103, 0.0438, 0.7441], ["O", 0.6254, 0.7413, 0.8402], ["Hf", 0.9505, 0.6451, 0.7364], ["O", 0.4016, 0.1164, 0.8118], ["O", 0.5452, 0.7155, 0.9574], ["Ti", 0.1712, 0.5249, 0.6808], ["O", 0.491, 0.2407, 0.6373], ["Hf", 0.2733, 0.2629, 0.8227], ["O", 0.3476, 0.0471, 0.5939], ["O", 0.7557, 0.6894, 0.9093], ["Ti", 0.5009, 0.2181, 0.4827], ["Ti", 0.0712, 0.6926, 0.5961], ["O", 0.1426, 0.5572, 0.56], ["O", 0.2957, 0.6326, 0.7186], ["Ti", 0.5777, 0.4095, 0.5397], ["O", 0.9861, 0.3469, 0.5522], ["Ti", 0.5101, 0.9272, 0.739], ["O", 0.5345, 0.4589, 0.592], ["Ti", 0.4102, 0.6952, 0.6672], ["O", 0.4934, 0.0537, 0.4726], ["Hf", 0.108, 0.634, 0.5026], ["O", 0.3335, 0.6143, 0.8068], ["O", 0.2438, 0.8039, 0.8472], ["Ti", 0.404, 0.2014, 0.5875], ["Hf", 0.7929, 0.6328, 0.837], ["O", 0.362, 0.3791, 0.7066], ["Hf", 0.8668, 0.836, 0.9065], ["O", 0.3017, 0.11, 0.6744], ["O", 0.0876, 0.7022, 0.6912], ["N", 0.1264, 0.6292, 0.98], ["O", 0.0609, 0.4861, 0.7249], ["O", 0.5151, 0.4358, 0.4822], ["Ti", 0.0395, 0.1037, 0.8459], ["N", 0.8022, 0.5378, 0.7115], ["O", 0.8837, 0.8087, 0.7071], ["Ti", 0.2089, 0.792, 0.7287], ["O", 0.5511, 0.6036, 0.6758], ["O", 0.2082, 0.1801, 0.7573], ["Hf", 0.4854, 0.4337, 0.6531], ["O", 0.9668, 0.9933, 0.4773], ["O", 0.0769, 0.5425, 0.632], ["N", 0.6677, 0.021, 0.7724], ["O", 0.1447, 0.8331, 0.6203], ["O", 0.2584, 0.6819, 0.4732], ["O", 0.6659, 0.2242, 0.4638], ["Ti", 0.8081, 0.1474, 0.7754], ["Hf", 0.768, 0.9625, 0.7101], ["Ti", 0.8932, 0.3888, 0.5099], ["O", 0.5984, 0.119, 0.8568], ["O", 0.4914, 0.1432, 0.7335], ["O", 0.4442, 0.6025, 0.891], ["O", 0.1742, 0.0059, 0.9641], ["Hf", 0.2915, 0.9659, 0.8224], ["O", 0.8814, 0.3212, 0.6583], ["Hf", 0.1173, 0.378, 0.5973], ["O", 0.4401, 0.3367, 0.7927], ["Ti", 0.3022, 0.4987, 0.8988], ["O", 0.2121, 0.4098, 0.7853], ["N", 0.461, 0.8596, 0.7867], ["Ti", 0.7359, 0.3535, 0.8506], ["Ti", 0.2437, 0.2385, 0.7006], ["O", 0.6355, 0.8141, 0.721], ["O", 0.8656, 0.4369, 0.8322], ["O", 0.4453, 0.9091, 0.8631], ["O", 0.0174, 0.7457, 0.4611], ["Ti", 0.613, 0.6064, 0.9195], ["O", 0.984, 0.8269, 0.9579], ["O", 0.8681, 0.3748, 0.9857], ["Ti", 0.9601, 0.1696, 0.6556], ["O", 0.0724, 0.166, 0.6986], ["O", 0.7379, 0.9427, 0.8786], ["Hf", 0.6997, 0.1083, 0.9106], ["O", 0.5524, 0.5581, 0.7602], ["O", 0.1719, 0.3583, 0.6617], ["Hf", 0.0219, 0.3957, 0.7867], ["N", 0.514, 0.2453, 0.5408], ["O", 0.3739, 0.873, 0.9854], ["N", 0.9396, 0.743, 0.8572], ["O", 0.1021, 0.7542, 0.7702], ["N", 0.6208, 0.1253, 0.9739], ["O", 0.3967, 0.7961, 0.6232], ["Ti", 0.9239, 0.8357, 0.4952], ["O", 0.8748, 0.136, 0.8267]]}, "structure_after_r2scan": {"lattice_angstrom": [[10.88, 0.0, 0.0], [0.0, 10.88, 0.0], [0.0, 0.0, 31.63]], "sites_fractional": [["Si", 0.0303, 0.0328, 0.4316], ["Si", 0.2462, 0.2238, 0.4261], ["Si", 0.9682, 0.4662, 0.4293], ["Si", 0.2843, 0.7591, 0.4288], ["Si", 0.471, 0.9779, 0.4282], ["Si", 0.757, 0.2605, 0.4243], ["Si", 0.5322, 0.5116, 0.4348], ["Si", 0.7257, 0.7324, 0.435], ["Si", 0.1279, 0.3728, 0.3893], ["Si", 0.3722, 0.114, 0.3812], ["Si", 0.1267, 0.8703, 0.3923], ["Si", 0.3861, 0.6147, 0.3884], ["Si", 0.6262, 0.3794, 0.3844], ["Si", 0.879, 0.1206, 0.387], ["Si", 0.6257, 0.8734, 0.3898], ["Si", 0.869, 0.6241, 0.3905], ["Si", 0.0006, 0.2511, 0.3442], ["Si", 0.2417, 0.99, 0.3425], ["Si", 0.9997, 0.7487, 0.3469], ["Si", 0.2507, 0.4999, 0.3453], ["Si", 0.4995, 0.2491, 0.3434], ["Si", 0.7492, 0.9972, 0.345], ["Si", 0.5025, 0.7491, 0.3446], ["Si", 0.7519, 0.5045, 0.3429], ["Si", 0.125, 0.125, 0.301], ["Si", 0.375, 0.375, 0.301], ["Si", 0.125, 0.625, 0.301], ["Si", 0.375, 0.875, 0.301], ["Si", 0.625, 0.125, 0.301], ["Si", 0.875, 0.375, 0.301], ["Si", 0.625, 0.625, 0.301], ["Si", 0.875, 0.875, 0.301], ["Si", 0.0, 0.0, 0.258], ["Si", 0.25, 0.25, 0.258], ["Si", 0.0, 0.5, 0.258], ["Si", 0.25, 0.75, 0.258], ["Si", 0.5, 0.0, 0.258], ["Si", 0.75, 0.25, 0.258], ["Si", 0.5, 0.5, 0.258], ["Si", 0.75, 0.75, 0.258], ["Si", 0.125, 0.375, 0.215], ["Si", 0.375, 0.125, 0.215], ["Si", 0.125, 0.875, 0.215], ["Si", 0.375, 0.625, 0.215], ["Si", 0.625, 0.375, 0.215], ["Si", 0.875, 0.125, 0.215], ["Si", 0.625, 0.875, 0.215], ["Si", 0.875, 0.625, 0.215], ["Si", 0.0, 0.25, 0.172], ["Si", 0.25, 0.0, 0.172], ["Si", 0.0, 0.75, 0.172], ["Si", 0.25, 0.5, 0.172], ["Si", 0.5, 0.25, 0.172], ["Si", 0.75, 0.0, 0.172], ["Si", 0.5, 0.75, 0.172], ["Si", 0.75, 0.5, 0.172], ["Si", 0.125, 0.125, 0.129], ["Si", 0.375, 0.375, 0.129], ["Si", 0.125, 0.625, 0.129], ["Si", 0.375, 0.875, 0.129], ["Si", 0.625, 0.125, 0.129], ["Si", 0.875, 0.375, 0.129], ["Si", 0.625, 0.625, 0.129], ["Si", 0.875, 0.875, 0.129], ["Si", 0.0, 0.0007, 0.0861], ["Si", 0.2468, 0.2534, 0.0843], ["Si", 0.997, 0.5041, 0.084], ["Si", 0.2541, 0.7453, 0.0877], ["Si", 0.5031, 0.0013, 0.0848], ["Si", 0.7489, 0.2501, 0.0885], ["Si", 0.4972, 0.5019, 0.0854], ["Si", 0.7498, 0.7516, 0.0836], ["Si", 0.1271, 0.3834, 0.04], ["Si", 0.3662, 0.1207, 0.0411], ["Si", 0.1251, 0.8668, 0.0471], ["Si", 0.3754, 0.6264, 0.0411], ["Si", 0.6247, 0.3738, 0.0447], ["Si", 0.8739, 0.1325, 0.0452], ["Si", 0.6308, 0.8835, 0.0395], ["Si", 0.8741, 0.6318, 0.0377], ["Si", 0.9738, 0.279, 0.0022], ["Si", 0.2641, 0.9635, 0.0025], ["Si", 0.0311, 0.7377, 0.9971], ["Si", 0.2264, 0.533, 0.9966], ["Si", 0.5339, 0.2105, 0.0087], ["Si", 0.7401, 0.0345, 0.9976], ["Si", 0.4809, 0.7763, 0.0005], ["Si", 0.7641, 0.4751, 0.0004], ["N", 0.0003, 0.5011, 0.4813], ["O", 0.7693, 0.2763, 0.8997], ["O", 0.3445, 0.2637, 0.4628], ["Ti", 0.6726, 0.6546, 0.7318], ["O", 0.7506, 0.1869, 0.7104], ["O", 0.0151, 0.7637, 0.5441], ["O", 0.336, 0.57, 0.6466], ["O", 0.0606, 0.2123, 0.6131], ["Ti", 0.0139, 0.0381, 0.9506], ["O", 0.9353, 0.7567, 0.6246], ["O", 0.6661, 0.5093, 0.8667], ["O", 0.6165, 0.0309, 0.6759], ["Hf", 0.4373, 0.7401, 0.8436], ["O", 0.001, 0.0128, 0.8938], ["Ti", 0.5406, 0.2061, 0.7925], ["O", 0.137, 0.1339, 0.4446], ["O", 0.2851, 0.3305, 0.5843], ["O", 0.3011, 0.4702, 0.9562], ["O", 0.8691, 0.3492, 0.4468], ["O", 0.7891, 0.696, 0.7767], ["O", 0.083, 0.2862, 0.8317], ["O", 0.3742, 0.8684, 0.6994], ["O", 0.3776, 0.869, 0.4432], ["O", 0.2492, 0.9593, 0.761], ["O", 0.1324, 0.9437, 0.6968], ["Ti", 0.5866, 0.1912, 0.6875], ["N", 0.8255, 0.0147, 0.9521], ["Ti", 0.9944, 0.8631, 0.6634], ["O", 0.3332, 0.368, 0.874], ["O", 0.0825, 0.0187, 0.8058], ["O", 0.9222, 0.0562, 0.7475], ["Hf", 0.2961, 0.9567, 0.6413], ["O", 0.6333, 0.3736, 0.6869], ["O", 0.2182, 0.1205, 0.8597], ["O", 0.6249, 0.6237, 0.4462], ["O", 0.9946, 0.5909, 0.7982], ["O", 0.7421, 0.4331, 0.5296], ["O", 0.6787, 0.5055, 0.9583], ["Ti", 0.8016, 0.3833, 0.7049], ["Hf", 0.3827, 0.5047, 0.7632], ["O", 0.8974, 0.3217, 0.7544], ["Hf", 0.6132, 0.9522, 0.8318], ["N", 0.774, 0.7987, 0.4796], ["O", 0.9024, 0.0157, 0.6593], ["Hf", 0.106, 0.7025, 0.8362], ["O", 0.6894, 0.2945, 0.7987], ["O", 0.0178, 0.2025, 0.96], ["O", 0.1709, 0.5741, 0.875], ["Ti", 0.1068, 0.0608, 0.7454], ["O", 0.6268, 0.7531, 0.8398], ["Hf", 0.9544, 0.6625, 0.7381], ["O", 0.401, 0.1317, 0.8125], ["O", 0.5487, 0.7211, 0.9583], ["Ti", 0.1729, 0.5425, 0.6819], ["O", 0.4919, 0.2576, 0.6383], ["Hf", 0.2773, 0.2784, 0.824], ["O", 0.3509, 0.0644, 0.5946], ["O", 0.7577, 0.6985, 0.9081], ["Ti", 0.5021, 0.2188, 0.4818], ["Ti", 0.0733, 0.7101, 0.5959], ["O", 0.1445, 0.5734, 0.562], ["O", 0.2997, 0.648, 0.7192], ["Ti", 0.5764, 0.42, 0.5379], ["O", 0.9871, 0.3632, 0.5548], ["Ti", 0.5108, 0.9443, 0.7395], ["O", 0.5335, 0.4721, 0.5906], ["Ti", 0.4139, 0.7102, 0.6681], ["O", 0.4962, 0.0554, 0.4719], ["Hf", 0.1065, 0.6417, 0.5024], ["O", 0.3472, 0.6303, 0.8059], ["O", 0.2485, 0.8166, 0.8482], ["Ti", 0.4077, 0.2192, 0.5877], ["Hf", 0.7982, 0.6433, 0.8385], ["O", 0.3686, 0.3936, 0.707], ["Hf", 0.8658, 0.8472, 0.9085], ["O", 0.3073, 0.125, 0.6761], ["O", 0.0925, 0.7205, 0.6927], ["N", 0.1273, 0.6347, 0.9786], ["O", 0.0645, 0.5053, 0.7267], ["O", 0.5122, 0.4431, 0.4818], ["Ti", 0.0434, 0.1186, 0.848], ["N", 0.8073, 0.5556, 0.7118], ["O", 0.8871, 0.8263, 0.7088], ["Ti", 0.2136, 0.8085, 0.7303], ["O", 0.5553, 0.6209, 0.675], ["O", 0.2093, 0.1985, 0.7583], ["Hf", 0.4901, 0.4509, 0.6516], ["O", 0.9633, 0.0004, 0.476], ["O", 0.0794, 0.5599, 0.634], ["N", 0.6737, 0.0377, 0.773], ["O", 0.1475, 0.8522, 0.6209], ["O", 0.2559, 0.6797, 0.4717], ["O", 0.6666, 0.2287, 0.4637], ["Ti", 0.8134, 0.1662, 0.7764], ["Hf", 0.7709, 0.9805, 0.7114], ["Ti", 0.8954, 0.3933, 0.5106], ["O", 0.6022, 0.1327, 0.8541], ["O", 0.4972, 0.1582, 0.7353], ["O", 0.446, 0.6125, 0.8921], ["O", 0.1768, 0.0101, 0.9641], ["Hf", 0.2951, 0.9811, 0.8247], ["O", 0.8911, 0.3375, 0.6597], ["Hf", 0.1208, 0.3967, 0.5983], ["O", 0.4457, 0.3497, 0.7941], ["Ti", 0.3044, 0.5093, 0.9004], ["O", 0.2177, 0.4272, 0.7864], ["N", 0.4638, 0.8766, 0.7867], ["Ti", 0.7409, 0.3648, 0.8522], ["Ti", 0.2492, 0.255, 0.7015], ["O", 0.6387, 0.8328, 0.7216], ["O", 0.8713, 0.4502, 0.8346], ["O", 0.4504, 0.9239, 0.8631], ["O", 0.0184, 0.7542, 0.4624], ["Ti", 0.6164, 0.6128, 0.921], ["O", 0.9813, 0.8347, 0.9596], ["O", 0.8704, 0.3777, 0.9857], ["Ti", 0.9672, 0.185, 0.6557], ["O", 0.0788, 0.1805, 0.6988], ["O", 0.7385, 0.9543, 0.8788], ["Hf", 0.6977, 0.117, 0.9118], ["O", 0.5604, 0.5681, 0.7588], ["O", 0.1753, 0.3756, 0.6632], ["Hf", 0.0271, 0.4121, 0.7885], ["N", 0.5157, 0.2555, 0.5407], ["O", 0.3737, 0.8736, 0.9848], ["N", 0.9409, 0.758, 0.858], ["O", 0.1082, 0.7675, 0.772], ["N", 0.6218, 0.1299, 0.9744], ["O", 0.4014, 0.8138, 0.6244], ["Ti", 0.9211, 0.8449, 0.4958], ["O", 0.8805, 0.157, 0.8277]]}, "definitions": "The barrier for holes is the channel's valence edge less the insulator's, and that for electrons is the insulator's conduction edge less the channel's. By our own rule, the glass's valence edge passes over one filled level for every 20 anions, which in oxides usually puts it 0.2 to 0.7 eV under the highest, and with nitrogen can put it further. Its conduction edge passes over up to as many empty levels that are spread over fewer than ten atoms.", "notes_on_the_results": {"why_null": "Most of this design's stacks have no gap, so charge can cross their interfaces and pin the line-up. The mean barriers are left null, as are those of each stack with no gap."}, "run_times": ["r²SCAN and HSE06 on the channel's crystal in our DFT code (8 atoms): 26 s on 16 vCPUs (Intel Xeon).", "melt, quench and vibrations of the glass with PET-MAD, 6 runs (102 atoms): 1,006 to 1,178 s each on 4 vCPUs (Intel Xeon).", "r²SCAN relaxation of the glass in our DFT code, 6 runs (102 atoms): 224 to 1,643 s each on 16 vCPUs (AMD EPYC, Intel Xeon).", "levels of the glass in our DFT code, once with HSE06 and twice with dielectric-dependent PBE0, 6 runs (102 atoms): 353 to 1,717 s each on 16 vCPUs (AMD EPYC).", "melt and quench of the insulator on the channel with PET-MAD, 10 runs (219 atoms): 956 to 1,592 s each on 16 vCPUs (AMD EPYC, Intel Xeon).", "r²SCAN relaxation of the stack in our DFT code, 10 runs (219 atoms): 168 to 379 s each on 16 vCPUs (AMD EPYC, Intel Xeon)."]}